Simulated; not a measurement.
{"formula": "K4IrH6", "space_group": "Im-3m", "property": "electric field gradients and quadrupole couplings", "method": {"name": "r²SCAN", "program": "dft", "known_error": "In our tests on 74 crystals, 83 quadrupole couplings of various elements lay typically 10% from the measured ones, and within 25% four times in five, though small ones can be far off."}, "notes": ["The gradients are for atoms at rest. Vzz is the tensor's principal value of largest size. A coupling is the size of eQVzz/h, for the isotope's tabulated quadrupole moment Q (Stone, IAEA, INDC(NDS)-0833, 2021).", "Spin–orbit coupling is left out, which can move the gradients at and beside Ir. In our tests it moved some heavy elements' by next to nothing, and Bi's in Bi₂Se₃ by over half.", "Our tests had no ²H."], "caution": "Some of these results are doubtful; see the notes after them.", "structure": {"cell": {"a": 7.884}, "sites": [["K", "8c", 0.25, 0.25, 0.25], ["Ir", "2a", 0, 0, 0], ["H", "12e", 0.2138, 0, 0]], "relaxed_in": "r²SCAN", "starting_structure": "a calculated one from the Alexandria database"}, "values": {"sites": {"K": {"Vzz_1e21_V_per_m2": -6.5, "asymmetry": 0.0, "Vzz_axis": "along ⟨111⟩", "isotope": "39K", "quadrupole_coupling_size_MHz": 9.47, "highest_NQR_line_MHz": 4.74}, "Ir": {"Vzz_1e21_V_per_m2": 0.0}, "H": {"Vzz_1e21_V_per_m2": 1.13, "asymmetry": 0.0, "isotope": "2H", "quadrupole_coupling_size_MHz": 0.078, "highest_NQR_line_MHz": 0.059}}}, "ground_state": {"method": "r²SCAN", "program": "dft", "energy_above_hull_meV_per_atom": 68, "magnetic_order": "none"}, "notes_on_the_results": {"notes": ["Among the atoms of K, Vzz lies along 4 different directions.", "At H, a coarser mesh of k-points may change the gradient by up to a quarter, or by 0.04 × 10²¹ V/m² where it is small.", "The remaining notes are on the crystal's structure and ground state.", "The crystal's relaxation began in space group P4/mnc with 22 atoms in the primitive cell, and ended within 0.03 Å of the higher symmetry of space group Im-3m.", "The ground state's Fermi level lies about 1.1 eV above a gap of about 1.5 eV, with 1 electron between them for every 11 atoms."]}, "run_times": {"this_property": ["r²SCAN single point with electric field gradients, 2 runs (11 atoms): 15 s (8×8×8 k-mesh) and 20 s (10×10×10 k-mesh) on 4 vCPUs (Intel Xeon)."]}}